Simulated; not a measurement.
{"formula": "AgSn2SeS3", "space_group": "R-3m", "property": "electric field gradients and quadrupole couplings", "method": {"name": "r²SCAN+rVV10", "program": "dft", "known_error": "In our tests on 74 crystals, 83 quadrupole couplings of various elements lay typically 10% from the measured ones, and within 25% four times in five, though small ones can be far off."}, "notes": ["The gradients are for atoms at rest. Vzz is the tensor's principal value of largest size. A coupling is the size of eQVzz/h, for the isotope's tabulated quadrupole moment Q (Stone, IAEA, INDC(NDS)-0833, 2021). A site's number counts its element's sites in the structure's order.", "Spin–orbit coupling is left out, which can move the gradients at and beside Sn. In our tests it moved some heavy elements' by next to nothing, and Bi's in Bi₂Se₃ by over half."], "caution": "Some of these results are doubtful; see the notes after them.", "values": {"sites": {"Ag": {"Vzz_1e21_V_per_m2": 5.06, "asymmetry": 0.0}, "Sn1": {"Vzz_1e21_V_per_m2": -3.2, "asymmetry": 0.0}, "Sn2": {"Vzz_1e21_V_per_m2": -1.6, "asymmetry": 0.98}, "Se": {"Vzz_1e21_V_per_m2": -4.6, "asymmetry": 0.0}, "S": {"Vzz_1e21_V_per_m2": 3.51, "asymmetry": 0.96, "Vzz_axis": "at right angles to c", "isotope": "33S", "quadrupole_coupling_size_MHz": 5.89, "highest_NQR_line_MHz": 3.37}}}, "structure": {"cell": {"a": 7.787, "c": 19.025}, "sites": [["Ag", "6c", 0, 0, 0.3943], ["Sn", "3a", 0, 0, 0], ["Sn", "9d", 0.5, 0, 0.5], ["Se", "6c", 0, 0, 0.2509], ["S", "18h", 0.1564, 0.8436, 0.0916]], "relaxed_in": "r²SCAN+rVV10", "starting_structure": "a calculated one from the Alexandria database"}, "ground_state": {"method": "r²SCAN+rVV10", "program": "dft", "energy_above_hull_meV_per_atom": 54, "magnetic_order": "none"}, "notes_on_the_results": {"notes": ["By Löwdin's projections, S's p orbital along the axis of Vzz holds 1.47 electrons, and the two across it 1.59 each on average. These counts move charge from anions to cations, so they compare only between sites with like neighbours, and to about 0.03 electron. In our tests an imbalance of under 0.2 electron followed the gradient poorly.", "At Ag, Sn1, Sn2 and Se, a coarser mesh of k-points may change the gradient by up to a quarter, or by 0.04 × 10²¹ V/m² where it is small.", "Where the asymmetry is near 1, Vzz's sign and axis say little."]}, "run_times": {"this_property": ["r²SCAN+rVV10 single point with electric field gradients, 2 runs (14 atoms): 11 s (7×7×7 k-mesh) and 13 s (8×8×8 k-mesh) on 16 vCPUs (AMD EPYC).", "r²SCAN+rVV10 single point (14 atoms, 7×7×7 k-mesh): 15 s on 16 vCPUs (AMD EPYC).", "Together these used 10 vCPU-minutes."]}}